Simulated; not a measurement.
{"fragment": "H2O", "formula": "H2O", "covered_by": "Si*, 18 in the cell, or 15.6 a nm²", "face": "NiSi₂(111)", "about": "Part of a network of reactions for the thermal atomic layer deposition of NiSi2 on itself. The slab was cut from the crystal at rev-vdW-DF2's lattice (a = 5.437 Å), and is 10.9 Å thick, with its lowest 50% of atoms held and Si outermost. In rev-vdW-DF2 it had the lowest surface energy of 18 endings of 9 low-index faces that aren't polar, each in its smallest cell, at chemical potentials midway between those of the film's equilibria with its two neighbouring solids. In rev-vdW-DF2's tests of this slab with Cl, CO and an adatom, a finer k-mesh than the energies' moved an energy of adsorption by up to 0.02 eV (2.5%), a wider cell (where the site was the same) by 0.009 eV (1.1%), and more held layers by 0.01 eV (1.2%), where the percentages are of those energies' mean size.", "method": "Plane-wave PAW DFT in our DFT code. rev-vdW-DF2 made the structures and vibrations, from starts that learned potentials proposed, and r²SCAN+rVV10, optB88-vdW and RPBE are single points on those structures. optB88-vdW is close kin to rev-vdW-DF2, so their agreement shows little. RPBE has no dispersion, so it binds large fragments too weakly, to the slab and to each other. A star marks what is adsorbed. Energies are electronic, with no zero-point energy unless they say so. PET-MAD ran with D3 dispersion. The slab is Ni36Si72, with its lowest 54 atoms held, in a cell of 1.15 nm² by 30 Å, with a dipole correction. Its k-mesh is 2×2 shifted for structures and 3×3 shifted for energies, which are extrapolated from a Gaussian smearing of 0.2 eV. Each energy had a search for lower electronic states. rev-vdW-DF2's also tested for a magnet, and the other methods have spin only where it found one. In a bond or a structure the slab's atoms are marked (s) and the layer's (l), and z is from the slab's highest atom under the layer alone. Atoms count as bonded within 1.22 times the sum of their covalent radii plus 0.1 Å, and hollows of different stacking aren't told apart. Wavenumbers are with the slab held still, so by the reduced mass the stretch of a bond to one of its atoms is too low, by up to about half where that atom is much the lighter. The layer is held still too, so the stretch of a heavy atom's bond to one of its light atoms can be several times too low. The layer serves as the surface. Its atoms stay near their places in the lowest arrangement found in which all touch the slab, and none of the slab's moves by over about 1.8 Å. Each energy is taken against that layer alone. Whatever the equation names is added to the whole layer. Whether such a layer would form, or last at a process's temperature, isn't tested here.", "the_layer_alone_in_rev-vdW-DF2": {"copies_by_their_bonds": {"Si to 1 Ni and 3 Si": 9, "Si to 1 Si": 9}, "contacts_of_bonding_length_between_copies": {"Si–Si": 27}}, "known_errors": ["Against 9 binding energies of H, O and small molecules on Ru, Rh and Ir, derived from measurements, the mean absolute error was 0.33 eV (29% of the mean size) in rev-vdW-DF2, 0.49 (43%) in r²SCAN+rVV10, 0.33 (29%) in optB88-vdW and 0.29 (25%) in RPBE. In rev-vdW-DF2, all of them were too strong. RPBE's error is mostly that of NH₃ and two alkanes, which it binds too weakly or not at all. In rev-vdW-DF2, 7 differences between them of over 0.2 eV (0.61 on average) were 25% off, and 100% had the right sign. So rev-vdW-DF2 missed our pass mark (0.2 eV and 25%, with differences under 50% off and 85% right in sign). Trends between faces are barely tested. No measured case had a halogen, a precursor or a large ligand, or was on Mo or a compound.", "That check is of clean faces. Among spectators only two values were checked, water's binding among O on Ru and CO's barrier to burning among O on Rh (with 0.44 of a layer, against the measured 0.5), and the mean absolute error was 0.18 eV (20% of the mean size) in rev-vdW-DF2, 0.33 (37%) in r²SCAN+rVV10, 0.18 (21%) in optB88-vdW and 0.27 (30%) in RPBE. These are too few for a pass.", "A lower arrangement may exist. A fragment that is no step's reactant has seldom had such a start.", "Of 161 random states and tops on covered faces, a search twice as long from another seed found one lower by over 0.1 eV for 29 (18%), by 1.12 eV at most, and only a higher one for 25. It found one for 1 of the 2 that had none.", "In 14 random cases with no spin in the narrower cells, VASP's r²SCAN+rVV10 gave the saddles' heights over their two ends within 0.008 eV of this program's on average (1.0% of their mean size), and 0.04 eV at worst."], "search": "The learned potential PET-MAD relaxed 32 starts, and then 16 changes to the lowest. Another learned potential relaxed the lowest again, with more starts. DFT relaxed 5 of the proposed structures.", "reaction": "H2O(g) → H2O*", "its_energy_eV": {"covered": {"rev-vdW-DF2": -0.18, "r²SCAN+rVV10": -0.2, "optB88-vdW": -0.21, "RPBE": 0.06, "range": "0.27 eV, 166% of their mean size (0.03 eV without RPBE)", "signs": "differ, but only by RPBE's"}, "clean": {"rev-vdW-DF2": -0.26, "r²SCAN+rVV10": -0.35, "optB88-vdW": -0.25, "RPBE": 0.05}}, "rise_from_the_clean_face_eV": {"rev-vdW-DF2": 0.08, "r²SCAN+rVV10": 0.15, "optB88-vdW": 0.04, "RPBE": 0.0, "range": "0.15 eV, of values near zero (0.11 eV without RPBE)", "signs": "too near zero to tell"}, "in_rev-vdW-DF2": {"bonded": "no bond to the slab", "bonded_on_the_clean_face": "O to 1 Si", "bonds_to_the_slab_Å": "none, and the nearest contact is 2.83 Å", "own_bonds_Å": {"O1–H2": 0.98, "O1–H3": 0.98}, "bader_charge_e": -0.04, "bader_charges_e": {"O1": -1.1, "H2": 0.53, "H3": 0.53}, "work_function_eV": {"the_layer_alone": 4.77, "with_it": 4.83}, "wavenumbers_cm-1": "54 59 79 153 273 313 1576 3561 3653", "structure_Å": "O1 0.00 0.00 5.06; H2 -0.90 0.34 4.92; H3 -0.10 -0.97 4.96"}, "notes": ["H2O* is bound differently on the clean face (O to 1 Si), so the two faces' values are of unlike states."], "run_times": ["a search for a fragment's layers with the learned potential PET-MAD (129 atoms): 3,088 s on 16 vCPUs (AMD EPYC).", "anneals by molecular dynamics, and relaxations with a learned potential, and not DFT (126 atoms): 99 s on one shared H100.", "relaxations with a learned potential, and not DFT, 2 runs (126 to 129 atoms): 1 to 15 s each on one shared H100.", "rev-vdW-DF2 relaxation of a slab in our DFT code, 6 runs (126 to 129 atoms): 89 to 245 s each on 16 vCPUs (AMD EPYC, Intel Xeon).", "rev-vdW-DF2 single point on a slab in our DFT code, with a search for lower electronic states, 4 runs (126 to 129 atoms): 62 to 525 s each on 16 vCPUs (AMD EPYC, Intel Xeon).", "a search for a fragment's poses with the learned potential PET-MAD (129 atoms): 399 s on 16 vCPUs (AMD EPYC).", "r²SCAN+rVV10 single point on a slab in our DFT code, with a search for lower electronic states, 2 runs (126 to 129 atoms): 209 to 443 s each on 16 vCPUs (AMD EPYC, Intel Xeon).", "optB88-vdW single point on a slab in our DFT code, with a search for lower electronic states, 2 runs (126 to 129 atoms): 143 to 193 s each on 16 vCPUs (Intel Xeon).", "RPBE single point on a slab in our DFT code, with a search for lower electronic states, 2 runs (126 to 129 atoms): 53 s each on 16 vCPUs (AMD EPYC).", "rev-vdW-DF2 force constants of an adsorbate by finite differences in our DFT code (129 atoms): 832 s on 16 vCPUs (Intel Xeon)."]}